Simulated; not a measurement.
{"formula": "Sc3MgC", "space_group": "P6_3/mmc", "property": "plasma frequency and Fermi velocity", "method": {"name": "r²SCAN", "program": "The DFT code and BoltzTraP2 26.3.1", "known_error": "In our tests on 28 metals, its plasma frequencies missed the measured ones by 13% in the median and were mostly too high, most of all in the magnets Fe and FeSn, at 1.7 and 2.6 times the measured."}, "notes": ["BoltzTraP2 interpolated the bands from 1360 irreducible k-points. The sums over the Fermi surface are at 300 K, without spin–orbit coupling. The plasma frequency is Drude's, unscreened. All electrons are taken to have one mean free path λ, which isn't calculated. Correlations that make electrons heavier are left out.", "These are the figures of the magnetic order that is given, and can change much with that order."], "caution": "The crystal's structure or ground state is in some doubt; see the notes after the results.", "values": {"plasma_frequency_eV": 1.98, "rms_fermi_velocity_1e5_m_per_s": 2.85, "resistivity_times_mean_free_path_1e-16_ohm_m2": 38.1, "lowest_plasma_frequency_eV": 1.57, "highest_plasma_frequency_eV": 2.6, "resistivity_times_mean_free_path_along_best_axis_1e-16_ohm_m2": 21.9, "resistivity_times_mean_free_path_along_worst_axis_1e-16_ohm_m2": 60.4, "spin_polarisation_of_current_percent": -53}, "structure": {"cell": {"a": 6.536, "c": 5.62}, "sites": [["Sc", "6h", 0.8458, 0.6916, 0.25], ["Mg", "2c", "1/3", "2/3", 0.25], ["C", "2a", 0, 0, 0]], "relaxed_in": "r²SCAN", "starting_structure": "a calculated one from the Alexandria database"}, "ground_state": {"method": "r²SCAN", "program": "dft", "energy_above_hull_meV_per_atom": 67, "magnetic_order": "ferromagnetic"}, "notes_on_the_results": {"notes": ["The plasma frequency is 1.57 eV in the ab plane and 2.60 along c, with a root mean square of 1.98.", "The resistivity times λ is 60.4 × 10⁻¹⁶ Ω m² in the ab plane and 21.9 along c, with a harmonic mean of 38.1.", "The mean plasma frequency is 0.96 eV for the majority spin and 1.73 eV for the minority spin, which add in squares. In these sums the two spins have 0.07 and 0.32 states per eV and atom, with root-mean-square velocities of 3.34 and 2.73 × 10⁵ m/s. With one relaxation time, the current's spin polarisation is 53%, in favour of the minority spin.", "The remaining notes are on the crystal's structure and ground state.", "The crystal lies 67 meV per atom above another structure of this formula, one from OQMD in space group Pm-3m.", "DFT often gives a metal weak moments that the real one lacks, so this one's may not be real."]}, "run_times": {"this_property": ["r²SCAN single point with band energies, 10 runs (10 atoms, 576 k-points, spin-polarised): from 28 s (bands at 216 k-points) to 69 s (bands at 680 k-points) on 16 vCPUs (Intel Xeon), summing to 6.8 min.", "BoltzTraP2, band interpolation and Boltzmann transport, 5 runs (10 atoms): from 4 s (15 bands, 40 irreducible k-points) to 24 s (16 bands, 1,360 irreducible k-points) on 4 vCPUs (AMD EPYC), summing to 42 s.", "Together these used 1.9 vCPU-hours."]}}